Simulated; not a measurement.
{"formula": "Na2Zn(SeO4)2·2H2O", "space_group": "P-1", "property": "Bader charges", "method": {"name": "r²SCAN, with Bader's analysis of the density", "program": "our DFT code", "known_error": "In our tests on over 100 crystals, our DFT code's and VASP's mean charges of an element differed by 0.01 e in the median, and by about 0.3 e at most, in perchlorates, where our DFT code's match a calculation with all the electrons."}, "notes": ["Sites are numbered by element in the order of the structure's list, and are given only where an element's atoms differ by 0.05 e or more.", "A Bader charge is not an oxidation state: in a salt it's usually smaller, and in an alloy it also counts how the atoms share the space.", "Our own script averages the atoms' charges, and gives any maximum of the density on a bond between two like atoms of a non-metal or metalloid to those atoms.", "The remaining notes are on the crystal's structure and ground state.", "The gap in r²SCAN is typically 20 to 30% too narrow, by our tests."], "values": {"mean_charges_e": {"Na": 0.9, "Zn": 1.45, "H": 0.65, "Se": 2.96, "O": -1.18}, "charges_of_unlike_sites_e": {"O1": -1.26, "O2": -1.16, "O3": -1.17, "O4": -1.12, "O5": -1.17}, "mean_basin_volumes_Å3": {"Na": 8.6, "Zn": 8.8, "H": 1.5, "Se": 8.2, "O": 15.6}}, "structure": {"cell": {"a": 5.543, "b": 5.935, "c": 7.137, "alpha": 108.23, "beta": 98.67, "gamma": 107.84}, "sites": [["Na", "2i", 0.3435, 0.7195, 0.25], ["Zn", "1a", 0, 0, 0], ["H", "2i", 0.0805, 0.1536, 0.7026], ["H", "2i", 0.1407, 0.124, 0.3893], ["Se", "2i", 0.3291, 0.6639, 0.7597], ["O", "2i", 0.0713, 0.9599, 0.271], ["O", "2i", 0.0819, 0.6595, 0.8664], ["O", "2i", 0.2847, 0.3635, 0.6277], ["O", "2i", 0.3486, 0.8297, 0.6155], ["O", "2i", 0.3994, 0.229, 0.0509]], "relaxed_in": "r²SCAN", "starting_structure": "a measured one from the Crystallography Open Database"}, "ground_state": {"method": "r²SCAN", "program": "our DFT code", "energy_above_hull_meV_per_atom": 0, "magnetic_order": "none"}, "run_times": {"this_property": ["Our DFT code, r²SCAN single point with Bader charges (19 atoms, 210 k-points): 12 s on 16 vCPUs (AMD EPYC)."]}}